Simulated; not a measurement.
{"formula": "VRh4Zn2Sn", "space_group": "P4/mmm", "property": "magnetic ordering temperature, exchange couplings and magnons", "method": {"name": "r²SCAN linear response, with a classical Monte Carlo", "program": "The DFT code and UppASD 6.0.2"}, "notes": ["The spins are turned slightly, with all the electrons free to relax, and the energy is mapped on E = −Σ J e·e over pairs of unit vectors, so a positive J favours parallel spins.", "The Curie–Weiss temperature is much rougher than an ordering temperature, and can have the wrong sign where couplings compete.", "A coupling's neighbours are the number of such pairs that an atom of its first site has, on average.", "The values leave out spin–orbit coupling.", "The remaining notes are on the crystal's structure and ground state.", "r²SCAN can give a metal moments that are too large, or that the real one lacks, and can choose the wrong order."], "caution": "Some of these results are doubtful; see the notes after them.", "structure": {"cell": {"a": 4.312, "c": 6.12}, "sites": [["V", "1a", 0, 0, 0], ["Rh", "4i", 0, 0.5, 0.2431], ["Zn", "1b", 0, 0, 0.5], ["Zn", "1c", 0.5, 0.5, 0], ["Sn", "1d", 0.5, 0.5, 0.5]], "relaxed_in": "r²SCAN", "starting_structure": "a calculated one from the Open Quantum Materials Database"}, "values": {"neel_temperature_K": 96, "mean_field_temperature_K": 117, "curie_weiss_temperature_K": -45, "model_keeps_the_order": true, "magnon_bandwidth_meV": 58, "mean_spins_with_what_they_induce_μB": {"V": 1.45}, "chief_couplings": [{"pair": "V–V", "distance_Å": 4.31, "neighbours": 4, "spins": "opposed", "J_meV": 0.69}, {"pair": "V–V", "distance_Å": 6.1, "neighbours": 4, "spins": "parallel", "J_meV": 2.56}, {"pair": "V–V", "distance_Å": 6.12, "neighbours": 2, "spins": "opposed", "J_meV": -6.46}, {"pair": "V–V", "distance_Å": 7.49, "neighbours": 8, "spins": "parallel", "J_meV": 0.27}, {"pair": "V–V", "distance_Å": 8.63, "neighbours": 8, "spins": "opposed", "J_meV": -0.67}, {"pair": "V–V", "distance_Å": 8.63, "neighbours": 4, "spins": "parallel", "J_meV": -0.05}, {"pair": "V–V", "distance_Å": 9.64, "neighbours": 8, "spins": "opposed", "J_meV": -0.32}, {"pair": "V–V", "distance_Å": 12.24, "neighbours": 2, "spins": "parallel", "J_meV": -1.15}]}, "ground_state": {"method": "r²SCAN", "program": "dft", "energy_above_hull_meV_per_atom": 28, "magnetic_order": "antiferromagnetic"}, "notes_on_the_results": {"notes": ["In this calculation it is a metal.", "All of one atom's couplings add up to: V +30.3 meV. In such a sum each counts as positive where it favours this order. The model fades them out between 12 and 24 Å, and each sum is of the faded ones, though the chief couplings are given whole. In the model, parallel spins lie 21 meV per spin above this order, with the structure held.", "In the model this order is stable against every small turn, so no spiral, canting or other order lies lower.", "The magnons are from linear spin-wave theory without anisotropy, and long waves travel at 24 km/s. But the long waves depend too much on distant couplings for that to be given as a value. The higher magnons would be broadened by the electrons' spin flips.", "The response is on a k-mesh of 432 points, with a smearing of 0.1 eV.", "A metal's distant couplings converge slowly. In our test on 142 metals of up to 16 atoms, by the force theorem, a k-mesh 1.5 times as fine, with the couplings faded out by 36 Å, changed the mean-field temperature by a median 1%. It changed those stiffnesses and magnon speeds that we would give as values by a median 3%, and one in ten by over 14%, and it reversed the order's stability against small turns in 9 of the metals."]}, "run_times": {"this_property": ["r²SCAN single point (16 atoms, 75 k-points, spin-polarised, light settings): 14 s on 4 vCPUs (AMD EPYC).", "r²SCAN single point with exchange couplings (16 atoms, 432 k-points, spin-polarised): 7.6 min on 8 vCPUs (Intel Xeon).", "UppASD, classical Heisenberg Monte Carlo temperature scan with the model's ground state and spin waves (2 spins and 486 couplings per cell, supercells of some thousands of spins): 3.8 min on 2 vCPUs (Intel Xeon).", "Together these used 69 vCPU-minutes."]}}